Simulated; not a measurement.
{"formula": "Rb2CdCl4", "space_group": "I4/mmm", "property": "surface energy and band edges", "of": {"face": "(0 0 1)", "termination": "Cl, with Rb at 0.35 Å beneath it as cut"}, "method": {"name": "r²SCAN+rVV10 on a slab, with HSE06 for the band edges that are marked so", "program": "dft", "known_error": "In our tests on ten faces, ionisation energies were on average 0.4 eV off in HSE06 and 0.8 in r²SCAN, and up to 1.1 and 1.7 too low (MgO), and seven faces' affinities 0.3 and 0.4 eV off on average, and up to 0.9 and 1.2; the surface energy is untested."}, "notes": ["The cut breaks 7.5 Rb–Cl (3.21 Å) bonds per nm², for the two new faces together.", "The slab is bare and stoichiometric. A learned potential (PET-OMat) chose its cut and starting positions, from which r²SCAN+rVV10 relaxed it, with its middle held. A reconstruction may have been missed.", "The remaining notes are on the crystal's structure and ground state.", "The gap of a halide in r²SCAN+rVV10 is typically 25 to 35% too narrow, by our tests."], "caution": "The crystal's structure or ground state is in some doubt; see the notes after the results.", "values": {"surface_energy_J_per_m2": 0.17, "ionisation_energy_eV": 6.39, "electron_affinity_eV": 2.54, "ionisation_energy_hse06_eV": 6.91, "electron_affinity_hse06_eV": 2.34, "gap_at_face_eV": 3.85, "tensile_surface_stress_averaged_over_directions_N_per_m": 0.1, "outer_atoms_move_out_from_slab_middle_A": {"Cl": 0.01}}, "structure": {"cell": {"a": 5.17, "c": 16.116}, "sites": [["Rb", "4e", 0, 0, 0.3605], ["Cd", "2a", 0, 0, 0], ["Cl", "4c", 0, 0.5, 0], ["Cl", "4e", 0, 0, 0.1613]], "relaxed_in": "r²SCAN+rVV10", "starting_structure": "a calculated one from the Materials Project", "slab": {"atoms": 21, "thickness_A": 24.2, "surface_cell": {"a": 5.17, "b": 5.17, "gamma": 90.0}}}, "ground_state": {"method": "r²SCAN+rVV10", "program": "dft", "energy_above_hull_meV_per_atom": 16, "magnetic_order": "none"}, "notes_on_the_results": {"notes": ["The remaining notes are on the crystal's structure and ground state.", "Learned potentials relaxed some other structures of this formula and put them higher, and DFT didn't calculate them, so one may still be lower."]}, "run_times": {"this_property": ["The learned potential PET-OMat, first guess at the structure, which DFT may not use (7 atoms): 12 s on 4 vCPUs (Intel Xeon).", "The learned potential PET-OMat, screening and relaxations of candidate slabs, 3 runs (at most 128 atoms): from 50 s (1 face) to 4.4 min (14 faces) on 16 vCPUs (Intel Xeon), summing to 7.0 min.", "r²SCAN+rVV10 relaxation in a fixed cell, 6 runs (cell with vacuum): from 9 s (14 atoms, 16 k-points, 4 steps) to 63 s (70 atoms, 4 k-points, 7 steps) on 16 vCPUs (AMD EPYC), summing to 3.1 min.", "r²SCAN+rVV10 single point, 7 runs: from 8 s (7 atoms, 48 k-points) to 26 s (28 atoms, 4 k-points, cell with vacuum) on 4 vCPUs (AMD EPYC), summing to 1.7 min.", "r²SCAN+rVV10 single point, 5 runs (cell with vacuum): from 13 s (28 atoms, 9 k-points) to 35 s (70 atoms, 6 k-points) on 16 vCPUs (AMD EPYC), summing to 1.7 min.", "r²SCAN+rVV10 single point with band energies, 3 runs (cell with vacuum): from 14 s (21 atoms, 16 k-points, bands at 17 k-points) to 1.9 min (70 atoms, 6 k-points, bands at 17 k-points) on 16 vCPUs (AMD EPYC), summing to 2.9 min.", "r²SCAN+rVV10 single point with band energies (7 atoms, 32 k-points, bands at 1 k-point): 6 s on 4 vCPUs (AMD EPYC).", "HSE06 single point with band energies (7 atoms, 32 k-points, bands at 2 k-points): 11 s on 16 vCPUs (AMD EPYC).", "HSE06 single point, 3 runs (cell with vacuum): from 14 s (14 atoms, 9 k-points) to 75 s (42 atoms, 4 k-points) on 16 vCPUs (AMD EPYC), summing to 2.2 min.", "Together these used 4.7 vCPU-hours.", "These runs were for 3 cuts of its faces together."]}}